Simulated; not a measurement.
{"material": "amorphous B₀.₆Mg₀.₄O₁.₃ on 4H-SiC", "family": "amorphous insulators on GaN and silicon carbide", "design": {"channel": "4H-SiC", "host": "B", "guest": "Mg", "share": 0.4, "nitrogen": 0}, "what": "one periodic stack of amorphous B₀.₆Mg₀.₄O₁.₃ and 4H-SiC(0001), with two interfaces", "formula": "Mg21B32C120H24O81Si120", "method": "Quenched from the melt with the learned potential PET-MAD, and partly relaxed in r²SCAN with the channel's inner planes held. The barriers use this stack's line-up, HSE06 edges for the channel, and dielectric-dependent PBE0 edges for the vibrating glass. The channel is two mirrored halves, whose backs are capped with hydrogen and face each other across a gap.", "check_against_measurements": {"summary": "Barriers for holes were compared with 18 photoemission values from three groups, mostly of simple oxides on GaN. A change of insulator within one group's values was 0.63 eV off, against 1.03 eV for predicting no change, but among the metal oxides alone it was hardly better than predicting no change. Barriers for electrons failed the same check (1.6 eV off, no better than no change), and oxynitrides, the interface's own dipole and the other properties are unchecked.", "properties": {"barrier for holes": {"bar": "missed, with an error in a change of 0.63 eV, where 0.5 was allowed and predicting no change gives 1.03", "least_change_taken_as_resolved": "0.65 eV"}}, "failed": {"barrier for electrons": "an error in a change of 1.63 eV, against a bar of 0.50 and 1.60 for predicting no change"}}, "known_limit": "Against 12 measured cases on GaN and SiC, ten of this method's conduction edges were within about 0.8 eV, as often high as low. MgO's was about 3 eV too low, and that of an oxide of Al and Ti 1.5 eV too high. So a change in the barrier for electrons between insulators was no better than predicting none.", "caveats": ["By our own rule, a cell is partly crystallised if its cations' strongest Bragg peak is over half a perfect crystal's. Glassy ones have 0.15 to 0.4 of it, and some lie between.", "The hybrid's gaps of these glasses can miss those of real films by about 2 eV either way. Silica's is 9.9 eV against a measured 8.9 (Afanas'ev and Stesmans, 2000), and MgO's barriers on GaN are 2.3 eV for holes and 0.1 for electrons, against a measured 1.2 and 2.8 (Supardan and colleagues, 2019)."], "quench_ps": 13.8, "partly_crystallised": false, "strongest_bragg_peak_of_the_cations": 0.144, "barriers_ev": {"electrons": 2.116, "holes": 3.118}, "r2scan_gap_at_one_k_point_ev": 1.007, "largest_force_left_ev_angstrom": 0.706, "structure_from_learned_potential": {"lattice_angstrom": [[9.228, 5.328, 0.0], [-9.228, 5.328, 0.0], [0.0, 0.0, 47.485]], "sites_fractional": [["Si", 0.0044, 0.5063, 0.5785], ["Si", 0.1793, 0.837, 0.5791], ["Si", 0.0071, 0.0057, 0.5799], ["Si", 0.1654, 0.334, 0.5772], ["Si", 0.3303, 0.6599, 0.576], ["Si", 0.3389, 0.1677, 0.5782], ["Si", 0.4924, 0.4984, 0.5748], ["Si", 0.6667, 0.8342, 0.5711], ["Si", 0.5113, 0.0098, 0.5743], ["Si", 0.6718, 0.3506, 0.5777], ["Si", 0.8378, 0.6702, 0.5768], ["Si", 0.8348, 0.177, 0.5769], ["C", 0.17, 0.6693, 0.5638], ["C", 0.3397, 0.0034, 0.5637], ["C", 0.1699, 0.1678, 0.5647], ["C", 0.33, 0.4982, 0.5615], ["C", 0.4999, 0.8334, 0.5636], ["C", 0.5012, 0.3365, 0.5636], ["C", 0.6673, 0.6674, 0.5638], ["C", 0.8358, 0.0042, 0.5658], ["C", 0.6728, 0.1803, 0.563], ["C", 0.8391, 0.5072, 0.5634], ["C", 0.0064, 0.8381, 0.5662], ["C", 0.0012, 0.337, 0.5639], ["Si", 0.1666, 0.6667, 0.5243], ["Si", 0.3338, 0.0006, 0.5242], ["Si", 0.1674, 0.1665, 0.5247], ["Si", 0.3316, 0.4987, 0.5231], ["Si", 0.4991, 0.8327, 0.5232], ["Si", 0.4997, 0.333, 0.524], ["Si", 0.6667, 0.6663, 0.5233], ["Si", 0.8347, 0.0013, 0.5241], ["Si", 0.6681, 0.1707, 0.5237], ["Si", 0.8347, 0.5009, 0.5241], ["Si", 0.0022, 0.8345, 0.5251], ["Si", 0.0001, 0.3345, 0.5243], ["C", 0.1667, 0.5, 0.5109], ["C", 0.3333, 0.8333, 0.5109], ["C", 0.1667, 1.0, 0.5109], ["C", 0.3333, 0.3333, 0.5109], ["C", 0.5, 0.6667, 0.5109], ["C", 0.5, 0.1667, 0.5109], ["C", 0.6667, 0.5, 0.5109], ["C", 0.8333, 0.8333, 0.5109], ["C", 0.6667, 1.0, 0.5109], ["C", 0.8333, 0.3333, 0.5109], ["C", 0.0, 0.6667, 0.5109], ["C", 0.0, 0.1667, 0.5109], ["Si", 0.1667, 0.5, 0.4711], ["Si", 0.3333, 0.8333, 0.4711], ["Si", 0.1667, 1.0, 0.4711], ["Si", 0.3333, 0.3333, 0.4711], ["Si", 0.5, 0.6667, 0.4711], ["Si", 0.5, 0.1667, 0.4711], ["Si", 0.6667, 0.5, 0.4711], ["Si", 0.8333, 0.8333, 0.4711], ["Si", 0.6667, 1.0, 0.4711], ["Si", 0.8333, 0.3333, 0.4711], ["Si", 0.0, 0.6667, 0.4711], ["Si", 0.0, 0.1667, 0.4711], ["C", 0.1667, 0.6667, 0.4578], ["C", 0.3333, 0.0, 0.4578], ["C", 0.1667, 0.1667, 0.4578], ["C", 0.3333, 0.5, 0.4578], ["C", 0.5, 0.8333, 0.4578], ["C", 0.5, 0.3333, 0.4578], ["C", 0.6667, 0.6667, 0.4578], ["C", 0.8333, 0.0, 0.4578], ["C", 0.6667, 0.1667, 0.4578], ["C", 0.8333, 0.5, 0.4578], ["C", 0.0, 0.8333, 0.4578], ["C", 0.0, 0.3333, 0.4578], ["Si", 0.1667, 0.6667, 0.418], ["Si", 0.3333, 0.0, 0.418], ["Si", 0.1667, 0.1667, 0.418], ["Si", 0.3333, 0.5, 0.418], ["Si", 0.5, 0.8333, 0.418], ["Si", 0.5, 0.3333, 0.418], ["Si", 0.6667, 0.6667, 0.418], ["Si", 0.8333, 0.0, 0.418], ["Si", 0.6667, 0.1667, 0.418], ["Si", 0.8333, 0.5, 0.418], ["Si", 0.0, 0.8333, 0.418], ["Si", 0.0, 0.3333, 0.418], ["C", 1.0, 0.5, 0.4049], ["C", 0.1667, 0.8333, 0.4049], ["C", 0.0, 0.0, 0.4049], ["C", 0.1667, 0.3333, 0.4049], ["C", 0.3333, 0.6667, 0.4049], ["C", 0.3333, 0.1667, 0.4049], ["C", 0.5, 0.5, 0.4049], ["C", 0.6667, 0.8333, 0.4049], ["C", 0.5, 1.0, 0.4049], ["C", 0.6667, 0.3333, 0.4049], ["C", 0.8333, 0.6667, 0.4049], ["C", 0.8333, 0.1667, 0.4049], ["Si", 1.0, 0.5, 0.365], ["Si", 0.1667, 0.8333, 0.365], ["Si", 0.0, 0.0, 0.365], ["Si", 0.1667, 0.3333, 0.365], ["Si", 0.3333, 0.6667, 0.365], ["Si", 0.3333, 0.1667, 0.365], ["Si", 0.5, 0.5, 0.365], ["Si", 0.6667, 0.8333, 0.365], ["Si", 0.5, 1.0, 0.365], ["Si", 0.6667, 0.3333, 0.365], ["Si", 0.8333, 0.6667, 0.365], ["Si", 0.8333, 0.1667, 0.365], ["C", 0.1667, 0.6667, 0.3517], ["C", 0.3333, 0.0, 0.3517], ["C", 0.1667, 0.1667, 0.3517], ["C", 0.3333, 0.5, 0.3517], ["C", 0.5, 0.8333, 0.3517], ["C", 0.5, 0.3333, 0.3517], ["C", 0.6667, 0.6667, 0.3517], ["C", 0.8333, 0.0, 0.3517], ["C", 0.6667, 0.1667, 0.3517], ["C", 0.8333, 0.5, 0.3517], ["C", 0.0, 0.8333, 0.3517], ["C", 0.0, 0.3333, 0.3517], ["H", 0.1667, 0.6667, 0.3292], ["H", 0.3333, 0.0, 0.3292], ["H", 0.1667, 0.1667, 0.3292], ["H", 0.3333, 0.5, 0.3292], ["H", 0.5, 0.8333, 0.3292], ["H", 0.5, 0.3333, 0.3292], ["H", 0.6667, 0.6667, 0.3292], ["H", 0.8333, 0.0, 0.3292], ["H", 0.6667, 0.1667, 0.3292], ["H", 0.8333, 0.5, 0.3292], ["H", 0.0, 0.8333, 0.3292], ["H", 0.0, 0.3333, 0.3292], ["Si", 0.9943, 0.4983, 0.9988], ["Si", 0.1638, 0.8297, 0.0018], ["Si", 0.0006, 0.0001, 0.9983], ["Si", 0.1619, 0.3276, 0.9975], ["Si", 0.3274, 0.672, 0.9991], ["Si", 0.3344, 0.1702, 0.9988], ["Si", 0.5025, 0.5043, 0.0], ["Si", 0.6618, 0.8285, 0.0008], ["Si", 0.5082, 0.0059, 0.9997], ["Si", 0.6645, 0.3363, 0.9987], ["Si", 0.8269, 0.6677, 0.0022], ["Si", 0.8287, 0.1673, 0.0005], ["C", 0.1618, 0.6633, 0.014], ["C", 0.335, 0.0006, 0.0117], ["C", 0.1657, 0.1657, 0.0127], ["C", 0.3305, 0.5017, 0.0103], ["C", 0.4977, 0.834, 0.0129], ["C", 0.4988, 0.3359, 0.0131], ["C", 0.6629, 0.6668, 0.0155], ["C", 0.8311, 0.9989, 0.0119], ["C", 0.6668, 0.1716, 0.014], ["C", 0.8309, 0.5014, 0.0131], ["C", 0.9985, 0.8337, 0.0133], ["C", 0.9982, 0.3326, 0.0124], ["Si", 0.1656, 0.6654, 0.0533], ["Si", 0.3342, 0.0006, 0.0525], ["Si", 0.1664, 0.1667, 0.0524], ["Si", 0.3325, 0.5001, 0.0519], ["Si", 0.4995, 0.8333, 0.0529], ["Si", 0.4999, 0.3339, 0.0527], ["Si", 0.6657, 0.6663, 0.0541], ["Si", 0.8334, 1.0, 0.0525], ["Si", 0.6667, 0.1679, 0.0532], ["Si", 0.8329, 0.4998, 0.0528], ["Si", 0.9999, 0.8338, 0.0532], ["Si", 0.9998, 0.3331, 0.0524], ["C", 0.1667, 0.5, 0.0662], ["C", 0.3333, 0.8333, 0.0662], ["C", 0.1667, 1.0, 0.0662], ["C", 0.3333, 0.3333, 0.0662], ["C", 0.5, 0.6667, 0.0662], ["C", 0.5, 0.1667, 0.0662], ["C", 0.6667, 0.5, 0.0662], ["C", 0.8333, 0.8333, 0.0662], ["C", 0.6667, 1.0, 0.0662], ["C", 0.8333, 0.3333, 0.0662], ["C", 0.0, 0.6667, 0.0662], ["C", 0.0, 0.1667, 0.0662], ["Si", 0.1667, 0.5, 0.106], ["Si", 0.3333, 0.8333, 0.106], ["Si", 0.1667, 1.0, 0.106], ["Si", 0.3333, 0.3333, 0.106], ["Si", 0.5, 0.6667, 0.106], ["Si", 0.5, 0.1667, 0.106], ["Si", 0.6667, 0.5, 0.106], ["Si", 0.8333, 0.8333, 0.106], ["Si", 0.6667, 1.0, 0.106], ["Si", 0.8333, 0.3333, 0.106], ["Si", 0.0, 0.6667, 0.106], ["Si", 0.0, 0.1667, 0.106], ["C", 0.1667, 0.6667, 0.1193], ["C", 0.3333, 0.0, 0.1193], ["C", 0.1667, 0.1667, 0.1193], ["C", 0.3333, 0.5, 0.1193], ["C", 0.5, 0.8333, 0.1193], ["C", 0.5, 0.3333, 0.1193], ["C", 0.6667, 0.6667, 0.1193], ["C", 0.8333, 0.0, 0.1193], ["C", 0.6667, 0.1667, 0.1193], ["C", 0.8333, 0.5, 0.1193], ["C", 0.0, 0.8333, 0.1193], ["C", 0.0, 0.3333, 0.1193], ["Si", 0.1667, 0.6667, 0.1591], ["Si", 0.3333, 0.0, 0.1591], ["Si", 0.1667, 0.1667, 0.1591], ["Si", 0.3333, 0.5, 0.1591], ["Si", 0.5, 0.8333, 0.1591], ["Si", 0.5, 0.3333, 0.1591], ["Si", 0.6667, 0.6667, 0.1591], ["Si", 0.8333, 0.0, 0.1591], ["Si", 0.6667, 0.1667, 0.1591], ["Si", 0.8333, 0.5, 0.1591], ["Si", 0.0, 0.8333, 0.1591], ["Si", 0.0, 0.3333, 0.1591], ["C", 1.0, 0.5, 0.1722], ["C", 0.1667, 0.8333, 0.1722], ["C", 0.0, 0.0, 0.1722], ["C", 0.1667, 0.3333, 0.1722], ["C", 0.3333, 0.6667, 0.1722], ["C", 0.3333, 0.1667, 0.1722], ["C", 0.5, 0.5, 0.1722], ["C", 0.6667, 0.8333, 0.1722], ["C", 0.5, 1.0, 0.1722], ["C", 0.6667, 0.3333, 0.1722], ["C", 0.8333, 0.6667, 0.1722], ["C", 0.8333, 0.1667, 0.1722], ["Si", 1.0, 0.5, 0.2121], ["Si", 0.1667, 0.8333, 0.2121], ["Si", 0.0, 0.0, 0.2121], ["Si", 0.1667, 0.3333, 0.2121], ["Si", 0.3333, 0.6667, 0.2121], ["Si", 0.3333, 0.1667, 0.2121], ["Si", 0.5, 0.5, 0.2121], ["Si", 0.6667, 0.8333, 0.2121], ["Si", 0.5, 1.0, 0.2121], ["Si", 0.6667, 0.3333, 0.2121], ["Si", 0.8333, 0.6667, 0.2121], ["Si", 0.8333, 0.1667, 0.2121], ["C", 0.1667, 0.6667, 0.2254], ["C", 0.3333, 0.0, 0.2254], ["C", 0.1667, 0.1667, 0.2254], ["C", 0.3333, 0.5, 0.2254], ["C", 0.5, 0.8333, 0.2254], ["C", 0.5, 0.3333, 0.2254], ["C", 0.6667, 0.6667, 0.2254], ["C", 0.8333, 0.0, 0.2254], ["C", 0.6667, 0.1667, 0.2254], ["C", 0.8333, 0.5, 0.2254], ["C", 0.0, 0.8333, 0.2254], ["C", 0.0, 0.3333, 0.2254], ["H", 0.1667, 0.6667, 0.2479], ["H", 0.3333, 0.0, 0.2479], ["H", 0.1667, 0.1667, 0.2479], ["H", 0.3333, 0.5, 0.2479], ["H", 0.5, 0.8333, 0.2479], ["H", 0.5, 0.3333, 0.2479], ["H", 0.6667, 0.6667, 0.2479], ["H", 0.8333, 0.0, 0.2479], ["H", 0.6667, 0.1667, 0.2479], ["H", 0.8333, 0.5, 0.2479], ["H", 0.0, 0.8333, 0.2479], ["H", 0.0, 0.3333, 0.2479], ["Mg", 0.3053, 0.4622, 0.834], ["B", 0.0857, 0.5667, 0.7502], ["O", 0.4179, 0.3093, 0.6764], ["Mg", 0.3056, 0.3014, 0.6335], ["O", 0.6532, 0.7422, 0.6853], ["O", 0.6813, 0.5484, 0.651], ["B", 0.6165, 0.0616, 0.7781], ["B", 0.986, 0.2722, 0.8134], ["O", 0.3122, 0.2976, 0.9142], ["O", 0.2681, 0.8351, 0.8353], ["O", 0.1591, 0.2244, 0.7336], ["O", 0.6303, 0.2943, 0.6827], ["O", 0.1318, 0.1572, 0.655], ["Mg", 0.2091, 0.7065, 0.6427], ["B", 0.2716, 0.2752, 0.8859], ["O", 0.8037, 0.6801, 0.968], ["B", 0.6279, 0.8167, 0.7064], ["Mg", 0.177, 0.136, 0.9404], ["O", 0.6604, 0.3414, 0.9648], ["O", 0.5218, 0.8749, 0.8609], ["O", 0.0136, 0.9716, 0.843], ["B", 0.9861, 0.3936, 0.8961], ["B", 0.1319, 0.0514, 0.8575], ["O", 0.1617, 0.5207, 0.6622], ["O", 0.1553, 0.8068, 0.967], ["O", 0.2161, 0.6031, 0.7484], ["O", 0.129, 0.3553, 0.8132], ["O", 0.2456, 0.782, 0.9239], ["O", 0.527, 0.7572, 0.7254], ["O", 0.9015, 0.3496, 0.8191], ["O", 0.3785, 0.5188, 0.6501], ["O", 0.1456, 0.3061, 0.9635], ["Mg", 0.5277, 0.5277, 0.6799], ["O", 0.3343, 0.3932, 0.8689], ["B", 0.7088, 0.2539, 0.6664], ["O", 0.4548, 0.5936, 0.8088], ["B", 0.0313, 0.0284, 0.6436], ["O", 0.4679, 0.4965, 0.6086], ["O", 0.9947, 0.2755, 0.7545], ["O", 0.8116, 0.164, 0.9655], ["B", 0.4317, 0.5965, 0.6237], ["O", 0.7774, 0.2133, 0.7176], ["B", 0.6676, 0.674, 0.9568], ["O", 0.6763, 0.3954, 0.6114], ["Mg", 0.0196, 0.8625, 0.6933], ["O", 0.0035, 0.0108, 0.614], ["O", 0.9519, 0.5259, 0.7506], ["Mg", 0.0205, 0.366, 0.6352], ["B", 0.2653, 0.9805, 0.6836], ["O", 0.3128, 0.7001, 0.9646], ["O", 0.3501, 0.1648, 0.6122], ["O", 0.5668, 0.7343, 0.6277], ["O", 0.5486, 0.0244, 0.6074], ["O", 0.8727, 0.3444, 0.9134], ["B", 0.056, 0.2595, 0.7312], ["O", 0.8569, 0.2985, 0.6712], ["Mg", 0.893, 0.95, 0.8133], ["B", 0.9864, 0.4569, 0.8415], ["B", 0.2762, 0.5107, 0.671], ["B", 0.7397, 0.6008, 0.9165], ["O", 0.3305, 0.632, 0.6098], ["O", 0.9338, 0.8312, 0.7304], ["B", 0.2305, 0.9013, 0.8567], ["O", 0.823, 0.1845, 0.6115], ["O", 0.0095, 0.9912, 0.9641], ["Mg", 0.4961, 0.3445, 0.9416], ["B", 0.7051, 0.0626, 0.7253], ["O", 0.4467, 0.6912, 0.8958], ["B", 0.9683, 0.9036, 0.7527], ["B", 0.6848, 0.0896, 0.6261], ["Mg", 0.1086, 0.2023, 0.7784], ["O", 0.5371, 0.531, 0.9652], ["O", 0.1823, 0.8215, 0.8805], ["B", 0.7191, 0.526, 0.6256], ["O", 0.1542, 0.9506, 0.9197], ["Mg", 0.9985, 0.3328, 0.9439], ["O", 0.3194, 0.2817, 0.7858], ["B", 0.1934, 0.8604, 0.9088], ["Mg", 0.8169, 0.454, 0.9365], ["Mg", 0.841, 0.3182, 0.7555], ["Mg", 0.5005, 0.9908, 0.8334], ["B", 0.6775, 0.0673, 0.951], ["O", 0.3015, 0.6427, 0.8541], ["O", 0.8848, 0.655, 0.9171], ["O", 0.4283, 0.8385, 0.6485], ["O", 0.5237, 0.9643, 0.7947], ["Mg", 0.316, 0.4921, 0.9039], ["O", 0.3438, 0.1858, 0.9649], ["O", 0.6518, 0.1931, 0.8361], ["O", 0.8128, 0.6578, 0.6111], ["O", 0.949, 0.9079, 0.6594], ["Mg", 0.9856, 0.8171, 0.9437], ["O", 0.2573, 0.0371, 0.8525], ["B", 0.2397, 0.7619, 0.952], ["O", 0.9688, 0.4078, 0.8671], ["O", 0.6845, 0.6931, 0.9264], ["Mg", 0.2187, 0.2207, 0.695], ["O", 0.0109, 0.5133, 0.6122], ["O", 0.6491, 0.7943, 0.9664], ["O", 0.5452, 0.0161, 0.9658], ["O", 0.6443, 0.17, 0.6444], ["O", 0.712, 0.7908, 0.8027], ["O", 0.1495, 0.1501, 0.8779], ["O", 0.7112, 0.2142, 0.7864], ["O", 0.2144, 0.844, 0.6123], ["Mg", 0.37, 0.5783, 0.7333], ["Mg", 0.7525, 0.7684, 0.6491], ["B", 0.741, 0.2453, 0.8157], ["O", 0.6474, 0.4586, 0.9147], ["B", 0.8863, 0.2622, 0.6973], ["O", 0.6826, 0.0236, 0.9257], ["O", 0.0151, 0.2747, 0.7032], ["O", 0.4577, 0.4655, 0.7481], ["O", 0.7158, 0.9745, 0.7064], ["O", 0.3132, 0.478, 0.6961], ["B", 0.3926, 0.3744, 0.7674], ["B", 0.5827, 0.6953, 0.8062], ["B", 0.5514, 0.8485, 0.6402], ["O", 0.1869, 0.8454, 0.6726], ["Mg", 0.6025, 0.8249, 0.9203], ["O", 0.0017, 0.9778, 0.7751], ["O", 0.114, 0.4178, 0.907], ["O", 0.0811, 0.5911, 0.8313], ["O", 0.984, 0.4902, 0.9647], ["O", 0.1584, 0.3307, 0.611], ["B", 0.4828, 0.2293, 0.6777], ["O", 0.689, 0.9712, 0.639], ["O", 0.4048, 0.0796, 0.6725], ["Mg", 0.3915, 0.007, 0.6331], ["B", 0.4324, 0.7467, 0.871], ["B", 0.2168, 0.6885, 0.8411], ["O", 0.9114, 0.1355, 0.8057], ["O", 0.2071, 0.0317, 0.7023], ["O", 0.64, 0.0366, 0.7504]]}, "structure_after_r2scan": {"lattice_angstrom": [[9.228, 5.328, 0.0], [-9.228, 5.328, 0.0], [0.0, 0.0, 47.485]], "sites_fractional": [["Si", 0.0035, 0.5042, 0.5788], ["Si", 0.1771, 0.8339, 0.579], ["Si", 0.0041, 0.0016, 0.5798], ["Si", 0.1636, 0.3306, 0.5774], ["Si", 0.3294, 0.6571, 0.5763], ["Si", 0.3366, 0.1646, 0.5783], ["Si", 0.4913, 0.4955, 0.5749], ["Si", 0.6658, 0.8323, 0.5717], ["Si", 0.5094, 0.008, 0.5746], ["Si", 0.6695, 0.3453, 0.5774], ["Si", 0.8343, 0.6661, 0.5773], ["Si", 0.8328, 0.1741, 0.5774], ["C", 0.1689, 0.6668, 0.564], ["C", 0.3379, 0.001, 0.5637], ["C", 0.1679, 0.1648, 0.5648], ["C", 0.3289, 0.4957, 0.5618], ["C", 0.4988, 0.8317, 0.564], ["C", 0.4995, 0.3336, 0.5637], ["C", 0.6657, 0.6655, 0.5639], ["C", 0.8346, 0.0023, 0.5659], ["C", 0.6714, 0.1769, 0.563], ["C", 0.8376, 0.5043, 0.5638], ["C", 0.0037, 0.8345, 0.5664], ["C", 0.9997, 0.3348, 0.5642], ["Si", 0.1665, 0.6661, 0.5244], ["Si", 0.3337, 0.0004, 0.5242], ["Si", 0.1672, 0.166, 0.5248], ["Si", 0.3313, 0.4982, 0.5233], ["Si", 0.4989, 0.8323, 0.5234], ["Si", 0.4992, 0.3325, 0.5241], ["Si", 0.6665, 0.6661, 0.5234], ["Si", 0.8342, 0.0009, 0.5241], ["Si", 0.668, 0.1702, 0.5238], ["Si", 0.8347, 0.5006, 0.5243], ["Si", 0.0016, 0.8335, 0.5252], ["Si", 0.9997, 0.334, 0.5245], ["C", 0.1667, 0.5, 0.5109], ["C", 0.3333, 0.8333, 0.5109], ["C", 0.1667, 1.0, 0.5109], ["C", 0.3333, 0.3333, 0.5109], ["C", 0.5, 0.6667, 0.5109], ["C", 0.5, 0.1667, 0.5109], ["C", 0.6667, 0.5, 0.5109], ["C", 0.8333, 0.8333, 0.5109], ["C", 0.6667, 1.0, 0.5109], ["C", 0.8333, 0.3333, 0.5109], ["C", 0.0, 0.6667, 0.5109], ["C", 0.0, 0.1667, 0.5109], ["Si", 0.1667, 0.5, 0.4711], ["Si", 0.3333, 0.8333, 0.4711], ["Si", 0.1667, 1.0, 0.4711], ["Si", 0.3333, 0.3333, 0.4711], ["Si", 0.5, 0.6667, 0.4711], ["Si", 0.5, 0.1667, 0.4711], ["Si", 0.6667, 0.5, 0.4711], ["Si", 0.8333, 0.8333, 0.4711], ["Si", 0.6667, 1.0, 0.4711], ["Si", 0.8333, 0.3333, 0.4711], ["Si", 0.0, 0.6667, 0.4711], ["Si", 0.0, 0.1667, 0.4711], ["C", 0.1667, 0.6667, 0.4578], ["C", 0.3333, 0.0, 0.4578], ["C", 0.1667, 0.1667, 0.4578], ["C", 0.3333, 0.5, 0.4578], ["C", 0.5, 0.8333, 0.4578], ["C", 0.5, 0.3333, 0.4578], ["C", 0.6667, 0.6667, 0.4578], ["C", 0.8333, 0.0, 0.4578], ["C", 0.6667, 0.1667, 0.4578], ["C", 0.8333, 0.5, 0.4578], ["C", 0.0, 0.8333, 0.4578], ["C", 0.0, 0.3333, 0.4578], ["Si", 0.1667, 0.6667, 0.418], ["Si", 0.3333, 0.0, 0.418], ["Si", 0.1667, 0.1667, 0.418], ["Si", 0.3333, 0.5, 0.418], ["Si", 0.5, 0.8333, 0.418], ["Si", 0.5, 0.3333, 0.418], ["Si", 0.6667, 0.6667, 0.418], ["Si", 0.8333, 0.0, 0.418], ["Si", 0.6667, 0.1667, 0.418], ["Si", 0.8333, 0.5, 0.418], ["Si", 0.0, 0.8333, 0.418], ["Si", 0.0, 0.3333, 0.418], ["C", 1.0, 0.5, 0.4049], ["C", 0.1667, 0.8333, 0.4049], ["C", 0.0, 0.0, 0.4049], ["C", 0.1667, 0.3333, 0.4049], ["C", 0.3333, 0.6667, 0.4049], ["C", 0.3333, 0.1667, 0.4049], ["C", 0.5, 0.5, 0.4049], ["C", 0.6667, 0.8333, 0.4049], ["C", 0.5, 1.0, 0.4049], ["C", 0.6667, 0.3333, 0.4049], ["C", 0.8333, 0.6667, 0.4049], ["C", 0.8333, 0.1667, 0.4049], ["Si", 1.0, 0.5, 0.365], ["Si", 0.1667, 0.8333, 0.365], ["Si", 0.0, 0.0, 0.365], ["Si", 0.1667, 0.3333, 0.365], ["Si", 0.3333, 0.6667, 0.365], ["Si", 0.3333, 0.1667, 0.365], ["Si", 0.5, 0.5, 0.365], ["Si", 0.6667, 0.8333, 0.365], ["Si", 0.5, 1.0, 0.365], ["Si", 0.6667, 0.3333, 0.365], ["Si", 0.8333, 0.6667, 0.365], ["Si", 0.8333, 0.1667, 0.365], ["C", 0.1667, 0.6667, 0.3517], ["C", 0.3333, 0.0, 0.3517], ["C", 0.1667, 0.1667, 0.3517], ["C", 0.3333, 0.5, 0.3517], ["C", 0.5, 0.8333, 0.3517], ["C", 0.5, 0.3333, 0.3517], ["C", 0.6667, 0.6667, 0.3517], ["C", 0.8333, 0.0, 0.3517], ["C", 0.6667, 0.1667, 0.3517], ["C", 0.8333, 0.5, 0.3517], ["C", 0.0, 0.8333, 0.3517], ["C", 0.0, 0.3333, 0.3517], ["H", 0.1667, 0.6667, 0.3292], ["H", 0.3333, 0.0, 0.3292], ["H", 0.1667, 0.1667, 0.3292], ["H", 0.3333, 0.5, 0.3292], ["H", 0.5, 0.8333, 0.3292], ["H", 0.5, 0.3333, 0.3292], ["H", 0.6667, 0.6667, 0.3292], ["H", 0.8333, 0.0, 0.3292], ["H", 0.6667, 0.1667, 0.3292], ["H", 0.8333, 0.5, 0.3292], ["H", 0.0, 0.8333, 0.3292], ["H", 0.0, 0.3333, 0.3292], ["Si", 0.995, 0.4964, 0.999], ["Si", 0.1638, 0.8279, 0.0021], ["Si", 0.0011, 0.9986, 0.9986], ["Si", 0.1635, 0.3267, 0.9979], ["Si", 0.3279, 0.6704, 0.9997], ["Si", 0.3347, 0.1674, 0.9996], ["Si", 0.5019, 0.5015, 0.0005], ["Si", 0.6611, 0.8259, 0.001], ["Si", 0.508, 0.0036, 1.0], ["Si", 0.6656, 0.3343, 0.9992], ["Si", 0.827, 0.6659, 0.0025], ["Si", 0.8285, 0.1646, 0.0006], ["C", 0.1618, 0.6617, 0.0142], ["C", 0.3349, 0.9982, 0.012], ["C", 0.1662, 0.1644, 0.013], ["C", 0.3309, 0.5006, 0.0106], ["C", 0.498, 0.8324, 0.0132], ["C", 0.4993, 0.3339, 0.0133], ["C", 0.6628, 0.6648, 0.0157], ["C", 0.831, 0.9968, 0.0119], ["C", 0.667, 0.1695, 0.0141], ["C", 0.8317, 0.5003, 0.0131], ["C", 0.9986, 0.8321, 0.0134], ["C", 0.9984, 0.3305, 0.0124], ["Si", 0.1654, 0.665, 0.0533], ["Si", 0.3342, 0.0, 0.0525], ["Si", 0.1663, 0.1663, 0.0525], ["Si", 0.3326, 0.4999, 0.052], ["Si", 0.4995, 0.833, 0.0529], ["Si", 0.5001, 0.3336, 0.0528], ["Si", 0.6656, 0.666, 0.0541], ["Si", 0.8332, 0.9994, 0.0525], ["Si", 0.6667, 0.1676, 0.0532], ["Si", 0.8331, 0.4996, 0.0528], ["Si", 0.9999, 0.8334, 0.0532], ["Si", 0.9998, 0.3327, 0.0524], ["C", 0.1667, 0.5, 0.0662], ["C", 0.3333, 0.8333, 0.0662], ["C", 0.1667, 1.0, 0.0662], ["C", 0.3333, 0.3333, 0.0662], ["C", 0.5, 0.6667, 0.0662], ["C", 0.5, 0.1667, 0.0662], ["C", 0.6667, 0.5, 0.0662], ["C", 0.8333, 0.8333, 0.0662], ["C", 0.6667, 1.0, 0.0662], ["C", 0.8333, 0.3333, 0.0662], ["C", 0.0, 0.6667, 0.0662], ["C", 0.0, 0.1667, 0.0662], ["Si", 0.1667, 0.5, 0.106], ["Si", 0.3333, 0.8333, 0.106], ["Si", 0.1667, 1.0, 0.106], ["Si", 0.3333, 0.3333, 0.106], ["Si", 0.5, 0.6667, 0.106], ["Si", 0.5, 0.1667, 0.106], ["Si", 0.6667, 0.5, 0.106], ["Si", 0.8333, 0.8333, 0.106], ["Si", 0.6667, 1.0, 0.106], ["Si", 0.8333, 0.3333, 0.106], ["Si", 0.0, 0.6667, 0.106], ["Si", 0.0, 0.1667, 0.106], ["C", 0.1667, 0.6667, 0.1193], ["C", 0.3333, 0.0, 0.1193], ["C", 0.1667, 0.1667, 0.1193], ["C", 0.3333, 0.5, 0.1193], ["C", 0.5, 0.8333, 0.1193], ["C", 0.5, 0.3333, 0.1193], ["C", 0.6667, 0.6667, 0.1193], ["C", 0.8333, 0.0, 0.1193], ["C", 0.6667, 0.1667, 0.1193], ["C", 0.8333, 0.5, 0.1193], ["C", 0.0, 0.8333, 0.1193], ["C", 0.0, 0.3333, 0.1193], ["Si", 0.1667, 0.6667, 0.1591], ["Si", 0.3333, 0.0, 0.1591], ["Si", 0.1667, 0.1667, 0.1591], ["Si", 0.3333, 0.5, 0.1591], ["Si", 0.5, 0.8333, 0.1591], ["Si", 0.5, 0.3333, 0.1591], ["Si", 0.6667, 0.6667, 0.1591], ["Si", 0.8333, 0.0, 0.1591], ["Si", 0.6667, 0.1667, 0.1591], ["Si", 0.8333, 0.5, 0.1591], ["Si", 0.0, 0.8333, 0.1591], ["Si", 0.0, 0.3333, 0.1591], ["C", 1.0, 0.5, 0.1722], ["C", 0.1667, 0.8333, 0.1722], ["C", 0.0, 0.0, 0.1722], ["C", 0.1667, 0.3333, 0.1722], ["C", 0.3333, 0.6667, 0.1722], ["C", 0.3333, 0.1667, 0.1722], ["C", 0.5, 0.5, 0.1722], ["C", 0.6667, 0.8333, 0.1722], ["C", 0.5, 1.0, 0.1722], ["C", 0.6667, 0.3333, 0.1722], ["C", 0.8333, 0.6667, 0.1722], ["C", 0.8333, 0.1667, 0.1722], ["Si", 1.0, 0.5, 0.2121], ["Si", 0.1667, 0.8333, 0.2121], ["Si", 0.0, 0.0, 0.2121], ["Si", 0.1667, 0.3333, 0.2121], ["Si", 0.3333, 0.6667, 0.2121], ["Si", 0.3333, 0.1667, 0.2121], ["Si", 0.5, 0.5, 0.2121], ["Si", 0.6667, 0.8333, 0.2121], ["Si", 0.5, 1.0, 0.2121], ["Si", 0.6667, 0.3333, 0.2121], ["Si", 0.8333, 0.6667, 0.2121], ["Si", 0.8333, 0.1667, 0.2121], ["C", 0.1667, 0.6667, 0.2254], ["C", 0.3333, 0.0, 0.2254], ["C", 0.1667, 0.1667, 0.2254], ["C", 0.3333, 0.5, 0.2254], ["C", 0.5, 0.8333, 0.2254], ["C", 0.5, 0.3333, 0.2254], ["C", 0.6667, 0.6667, 0.2254], ["C", 0.8333, 0.0, 0.2254], ["C", 0.6667, 0.1667, 0.2254], ["C", 0.8333, 0.5, 0.2254], ["C", 0.0, 0.8333, 0.2254], ["C", 0.0, 0.3333, 0.2254], ["H", 0.1667, 0.6667, 0.2479], ["H", 0.3333, 0.0, 0.2479], ["H", 0.1667, 0.1667, 0.2479], ["H", 0.3333, 0.5, 0.2479], ["H", 0.5, 0.8333, 0.2479], ["H", 0.5, 0.3333, 0.2479], ["H", 0.6667, 0.6667, 0.2479], ["H", 0.8333, 0.0, 0.2479], ["H", 0.6667, 0.1667, 0.2479], ["H", 0.8333, 0.5, 0.2479], ["H", 0.0, 0.8333, 0.2479], ["H", 0.0, 0.3333, 0.2479], ["Mg", 0.3114, 0.4394, 0.8389], ["B", 0.096, 0.5605, 0.7537], ["O", 0.4053, 0.2882, 0.6793], ["Mg", 0.2961, 0.2902, 0.6336], ["O", 0.6508, 0.7295, 0.6843], ["O", 0.6752, 0.5289, 0.6518], ["B", 0.5814, 0.0189, 0.7775], ["B", 0.9953, 0.2059, 0.8166], ["O", 0.322, 0.281, 0.9155], ["O", 0.2152, 0.767, 0.8343], ["O", 0.12, 0.1619, 0.731], ["O", 0.6112, 0.2616, 0.6877], ["O", 0.1225, 0.1387, 0.6552], ["Mg", 0.2059, 0.6893, 0.6402], ["B", 0.3149, 0.2739, 0.8863], ["O", 0.8026, 0.6791, 0.9683], ["B", 0.6378, 0.7951, 0.7082], ["Mg", 0.181, 0.1262, 0.9411], ["O", 0.6646, 0.3389, 0.9653], ["O", 0.4745, 0.8527, 0.8626], ["O", 0.0715, 0.9575, 0.8411], ["B", 0.9794, 0.3569, 0.8953], ["B", 0.1943, 0.0422, 0.8542], ["O", 0.1555, 0.5058, 0.6623], ["O", 0.1532, 0.8031, 0.9673], ["O", 0.2284, 0.6111, 0.7499], ["O", 0.1175, 0.2992, 0.8291], ["O", 0.2432, 0.7762, 0.9244], ["O", 0.5684, 0.7219, 0.7307], ["O", 0.8986, 0.2734, 0.8179], ["O", 0.3741, 0.5073, 0.6506], ["O", 0.1513, 0.3074, 0.9639], ["Mg", 0.5194, 0.5131, 0.6813], ["O", 0.3773, 0.4029, 0.8729], ["B", 0.6959, 0.232, 0.6705], ["O", 0.4647, 0.5518, 0.8123], ["B", 0.0226, 0.0107, 0.6432], ["O", 0.4655, 0.4897, 0.609], ["O", 0.0229, 0.2691, 0.7592], ["O", 0.8119, 0.1598, 0.9655], ["B", 0.4286, 0.5877, 0.6242], ["O", 0.7743, 0.1864, 0.7249], ["B", 0.6651, 0.668, 0.9571], ["O", 0.6729, 0.3837, 0.6115], ["Mg", 0.0069, 0.8173, 0.6904], ["O", 0.9942, 0.9994, 0.6139], ["O", 0.9606, 0.5061, 0.7569], ["Mg", 0.0152, 0.357, 0.6347], ["B", 0.2524, 0.948, 0.6831], ["O", 0.3132, 0.6987, 0.9652], ["O", 0.3437, 0.1581, 0.6125], ["O", 0.5635, 0.7264, 0.6282], ["O", 0.5443, 0.0279, 0.608], ["O", 0.8767, 0.3384, 0.9138], ["B", 0.0541, 0.2409, 0.7334], ["O", 0.8393, 0.2726, 0.677], ["Mg", 0.9226, 0.8931, 0.815], ["B", 0.9884, 0.3823, 0.8398], ["B", 0.2738, 0.5045, 0.6719], ["B", 0.7367, 0.5937, 0.9168], ["O", 0.3269, 0.6244, 0.6102], ["O", 0.9173, 0.7529, 0.727], ["B", 0.222, 0.8537, 0.8562], ["O", 0.8193, 0.1842, 0.6121], ["O", 0.0115, 0.9892, 0.9646], ["Mg", 0.5001, 0.3358, 0.9428], ["B", 0.6837, 0.0317, 0.7279], ["O", 0.4277, 0.6754, 0.8982], ["B", 0.9499, 0.8186, 0.75], ["B", 0.6795, 0.0884, 0.6267], ["Mg", 0.0842, 0.1156, 0.7725], ["O", 0.5364, 0.525, 0.9656], ["O", 0.162, 0.7955, 0.8811], ["B", 0.7124, 0.5113, 0.6259], ["O", 0.1479, 0.94, 0.9192], ["Mg", 0.9997, 0.3268, 0.9447], ["O", 0.2857, 0.2251, 0.7856], ["B", 0.1847, 0.8468, 0.9087], ["Mg", 0.8204, 0.4495, 0.9363], ["Mg", 0.8607, 0.2994, 0.7623], ["Mg", 0.4727, 0.9814, 0.8347], ["B", 0.6775, 0.0617, 0.9512], ["O", 0.2819, 0.6041, 0.856], ["O", 0.8824, 0.6501, 0.9178], ["O", 0.4241, 0.8303, 0.6481], ["O", 0.4796, 0.9412, 0.795], ["Mg", 0.3122, 0.4702, 0.9066], ["O", 0.3454, 0.1788, 0.9658], ["O", 0.6526, 0.1621, 0.8357], ["O", 0.8029, 0.647, 0.6118], ["O", 0.9426, 0.8879, 0.6586], ["Mg", 0.9807, 0.8132, 0.944], ["O", 0.3059, 0.0024, 0.8517], ["B", 0.2373, 0.7574, 0.9525], ["O", 0.9515, 0.3466, 0.8664], ["O", 0.6794, 0.6845, 0.9266], ["Mg", 0.199, 0.174, 0.6945], ["O", 0.013, 0.5115, 0.6127], ["O", 0.6438, 0.7871, 0.9667], ["O", 0.5465, 0.0126, 0.9662], ["O", 0.6413, 0.1667, 0.6462], ["O", 0.7299, 0.7334, 0.8146], ["O", 0.2223, 0.1496, 0.8725], ["O", 0.7092, 0.1555, 0.7862], ["O", 0.2103, 0.8377, 0.6122], ["Mg", 0.3773, 0.5749, 0.7357], ["Mg", 0.7449, 0.7482, 0.6479], ["B", 0.7392, 0.1897, 0.8153], ["O", 0.6473, 0.4507, 0.9151], ["B", 0.8766, 0.2458, 0.703], ["O", 0.6811, 0.0127, 0.9262], ["O", 0.0142, 0.2821, 0.708], ["O", 0.4178, 0.4274, 0.7509], ["O", 0.7049, 0.9524, 0.7082], ["O", 0.3186, 0.4876, 0.6974], ["B", 0.3563, 0.3287, 0.7689], ["B", 0.5971, 0.644, 0.8134], ["B", 0.548, 0.8424, 0.64], ["O", 0.1781, 0.815, 0.6711], ["Mg", 0.5872, 0.8109, 0.9223], ["O", 0.986, 0.8918, 0.7727], ["O", 0.1061, 0.3743, 0.906], ["O", 0.0665, 0.5184, 0.8287], ["O", 0.9867, 0.4872, 0.9648], ["O", 0.1538, 0.3228, 0.6113], ["B", 0.4674, 0.205, 0.6802], ["O", 0.6834, 0.9668, 0.6383], ["O", 0.3895, 0.0573, 0.6727], ["Mg", 0.3815, 0.9973, 0.6325], ["B", 0.4038, 0.7224, 0.8731], ["B", 0.1882, 0.6304, 0.8404], ["O", 0.9443, 0.0791, 0.8038], ["O", 0.1886, 0.9897, 0.7024], ["O", 0.5897, 0.9851, 0.7494]]}, "definitions": "The barrier for holes is the channel's valence edge less the insulator's, and that for electrons is the insulator's conduction edge less the channel's. By our own rule, the glass's valence edge passes over one filled level for every 20 anions, which in oxides usually puts it 0.2 to 0.7 eV under the highest, and with nitrogen can put it further. Its conduction edge passes over up to as many empty levels that are spread over fewer than ten atoms.", "run_times": ["r²SCAN and HSE06 on the channel's crystal (8 atoms): 8 s on 16 vCPUs (Intel Xeon).", "melt, quench and vibrations of the glass with PET-MAD, 6 runs (131 atoms): 1,390 to 1,945 s each on 4 vCPUs (Intel Xeon).", "r²SCAN relaxation of the glass in the DFT code, 6 runs (131 atoms): 235 to 825 s each on 16 vCPUs (AMD EPYC).", "levels of the glass in the DFT code, once with HSE06 and twice with dielectric-dependent PBE0, 6 runs (131 atoms): 247 to 643 s each on 16 vCPUs (AMD EPYC, Intel Xeon).", "melt and quench of the insulator on the channel with PET-MAD, 10 runs (302 atoms): 1,370 to 2,985 s each on 16 vCPUs (AMD EPYC, Intel Xeon).", "r²SCAN relaxation of the stack in the DFT code, 10 runs (398 atoms): 210 to 527 s each on 16 vCPUs (AMD EPYC, Intel Xeon)."]}